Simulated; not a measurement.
{"formula": "Rh2SbAs", "space_group": "Pmn2_1", "property": "Mössbauer parameters", "of": {"nucleus": "121Sb"}, "method": {"name": "r²SCAN", "program": "dft", "known_error": "In our tests its isomer shifts missed 16 measured ones by 0.5 mm/s on average, and its quadrupole couplings missed 83 measured ones of various elements, three of them Sb's, by 10% in the median."}, "notes": ["The parameters are for atoms at rest. Velocities are for the γ ray of 37.13 keV. The coupling is eQVzz, for the ground level's tabulated quadrupole moment Q of −543 mb (Stone, IAEA, INDC(NDS)-0833, 2021).", "The isomer shift is against InSb, from the density at the nucleus by a straight line that is fitted to the measured shifts of 16 sites. In our tests that line put InSb itself at +0.47 mm/s, and not at zero. How well it ranks similar crystals hasn't been tested.", "Spin–orbit coupling is left out, which can move the gradients at and beside Sb. In our tests it moved some heavy elements' by next to nothing, and Bi's in Bi₂Se₃ by over half."], "structure": {"cell": {"a": 3.715, "b": 5.92, "c": 6.221}, "sites": [["Rh", "2a", 0, 0.2303, 0], ["Rh", "2a", 0, 0.7628, 0.109], ["Sb", "2a", 0, 0.5513, 0.7173], ["As", "2a", 0, 0.0534, 0.391]], "relaxed_in": "r²SCAN", "starting_structure": "a calculated one from the Open Quantum Materials Database"}, "values": {"sites": {"Sb": {"isomer_shift_mm_per_s": 1.01, "quadrupole_coupling_mm_per_s": 6.37, "Vzz_1e21_V_per_m2": -14.5, "asymmetry": 0.63, "Vzz_axis": "towards a neighbouring Rh"}}}, "ground_state": {"method": "r²SCAN", "program": "dft", "energy_above_hull_meV_per_atom": 35, "magnetic_order": "none"}, "notes_on_the_results": {"notes": ["By Löwdin's projections, Sb's valence shell holds 1.58 s and 3.21 p electrons, of which the p orbital along the axis of Vzz holds 1.14 electrons, and the two across it 1.03 each on average. These counts move charge from anions to cations, so they compare only between sites with like neighbours, and to about 0.03 electron. In our tests an imbalance of under 0.2 electron followed the gradient poorly. In a few test crystals an s electron was worth about −19 mm/s of shift, and a p electron +1."]}, "run_times": {"this_property": ["r²SCAN single point with electric field gradients, 2 runs (8 atoms): 26 s (1,344 k-points) and 43 s (2,880 k-points) on 16 vCPUs (AMD EPYC).", "r²SCAN single point (8 atoms, 648 k-points): 59 s on 4 vCPUs (AMD EPYC).", "Together these used 22 vCPU-minutes."]}}